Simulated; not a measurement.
{"formula": "Na3LaEr2S6", "space_group": "C2/m", "property": "band gap", "method": {"name": "HSE06, without phonons or spin–orbit coupling", "program": "our DFT code", "known_error": "In our tests on six semiconductors with 4f electrons in the core, HSE06's gap was narrower than the measured one, mostly an edge of absorption, by 0.35 eV on average and by up to 0.6."}, "notes": ["Real 4f levels can lie within the gap, and absorb light below it.", "Coordinates of k are in the reciprocal axes of the conventional cell.", "The remaining notes are on the crystal's structure and ground state.", "Er is calculated as trivalent, with its 4f electrons held in the core, so their moment and levels are left out. Its PAW file is pslibrary's, regenerated with an added f projector that was set by agreement with VASP."], "values": {"band_gap_eV": 3.34, "gap_type": "indirect", "valence_top_at": "Γ", "conduction_bottom_at": "zone-boundary point k = (0, 1, 0)", "least_direct_gap_eV": 3.63, "least_direct_gap_at": "zone-boundary point k = (0.5, 0.5, −0.5)"}, "structure": {"cell": {"a": 6.981, "b": 12.093, "c": 7.017, "beta": 109.44}, "sites": [["Na", "2a", 0, 0, 0], ["Na", "4g", 0, 0.3337, 0], ["La", "2d", 0, 0.5, 0.5], ["Er", "4h", 0, 0.1668, 0.5], ["S", "4i", 0.2284, 0, 0.7305], ["S", "8j", 0.2507, 0.3258, 0.7286]], "relaxed_in": "r²SCAN", "starting_structure": "a calculated one from the Alexandria database"}, "ground_state": {"method": "r²SCAN", "program": "our DFT code", "energy_above_hull_meV_per_atom": 10, "band_gap_eV": 2.83, "magnetic_order_without_4f_moments": "none"}, "run_times": {"this_property": ["Our DFT code, HSE06 single point with band energies (12 atoms, 36 k-points, bands at 4 k-points): 96 s on 16 vCPUs (Intel Xeon)."]}}